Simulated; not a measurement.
{"formula": "Zn2SnSiAs4", "space_group": "I-4", "property": "point defect", "of": {"defect": "Zn vacancy", "site": ["Zn", "2a", 0, 0, 0]}, "method": {"name": "r²SCAN supercell at one k-point, searched from several starting structures in PBEsol, corrected for its size, and set against HSE06's band edges", "program": "VASP 6.6.1, with our DFT code for the band edges and the permittivity, and pydefect 0.10.1 for the correction", "known_error": "This sort of defect wasn't checked systematically, but donors' levels deeper than 0.1 eV were 0.4 eV from measured ones on average, and anion vacancies' 0.6 eV; formation energies were 0.5 eV off for Schottky and Frenkel pairs, nearly all in halides, and a like calculation of neutral oxygen vacancies was 0.8 eV off."}, "notes": ["At a charge of 0 or above, the vacancy's holes can bond the anions around it in many ways. So further starting structures brought those anions together, or moved one towards the empty site. The most promising new structures, if any, were also relaxed in r²SCAN, and count where it finds them clearly lower. A still lower one isn't ruled out."], "caution": "Some of these results are doubtful; see the notes after them.", "structure": {"cell": {"a": 5.733, "c": 11.356}, "sites": [["Zn", "2a", 0, 0, 0], ["Zn", "2c", 0, 0.5, 0.25], ["Sn", "2b", 0, 0, 0.5], ["Si", "2d", 0, 0.5, 0.75], ["As", "8g", 0.2297, 0.2454, 0.8672]], "relaxed_in": "r²SCAN", "starting_structure": "a calculated one from the Open Quantum Materials Database"}, "values": {"host_band_gap_eV": 1.36, "stable_charges": [2, -2], "further_charges_may_be_stable": true, "transition_levels": [{"charges": "+2/-2", "above_valence_band_eV": null, "below_conduction_band_eV": null}], "formation_energy_with_fermi_level_at_valence_band_top_eV": {"+2": null, "+1": 2.06, "-2": 2.55}, "formation_energy_with_fermi_level_in_mid_gap_eV": 1.18, "growth_for_these_energies": {"favours_the_defect": "most", "chemical_potentials_from_elements_at_0_K_eV": {"Zn": -0.78}, "in_equilibrium_with": ["the phases into which the crystal would decompose, in its place", "solid ZnSiAs₂ from the Materials Project", "solid SiAs₂ from the Materials Project"]}, "opposite_growth": {"chemical_potentials_from_elements_at_0_K_eV": {"Zn": -0.03}, "in_equilibrium_with": ["the phases into which the crystal would decompose, in its place", "elemental Sn", "solid ZnSnAs₂ from the Materials Project", "solid Zn₃As₂ from the Materials Project"], "adds_to_formation_energy_eV": 0.75}}, "ground_state": {"method": "r²SCAN", "program": "our DFT code", "energy_above_hull_meV_per_atom": 7, "magnetic_order": "none"}, "notes_on_the_results": {"notes": ["Charges from +2 to −2 were calculated, in a supercell of 48 atoms whose images lie 10.7 Å apart. There, at one mean-value k-point, away from Γ, VASP relaxed 17 defect structures with PBEsol, and then, with r²SCAN, the best at each charge that the defect held. A relaxation stops, often at its first step in the second functional, once it is predicted to gain under 4 meV more in the first or 8 meV in the second, and that gain is counted. One that runs out of steps may have up to 50 meV left. The size correction (after Kumagai and Oba) uses a static permittivity of 14.0 to 14.2 by axis. Of two sites it is on the one that is lowest at a charge of −2, by 0.00 eV in PBEsol. Its other charges were started only there, and on another site its levels may differ.", "Aligned by the mean electrostatic potential, HSE06's valence-band top lies 0.20 eV below r²SCAN's, and its conduction-band bottom 0.19 eV above r²SCAN's, whose gap is 0.97 eV with the supercell's settings. These values leave out spin–orbit coupling, which narrows the ground state's gap by 0.10 eV. Unless it is said below, a deep level stays put while those edges move, so its depth changes by that edge's shift.", "At a charge of −2, its 4 nearest As (at first 2.45 Å away) move about 0.2 Å inwards. At a charge of +2, one As atom nearby moves 2.3 Å, into the empty site, and then has 3 As at 2.50 to 2.53 Å.", "These energies put the crystal 7 meV per atom above its competing phases of other formulas, which is within the functional's error, so it is taken as level with them, which narrows the chemical potentials' range or fixes them.", "At a charge of +2 the defect can capture an electron from the conduction-band bottom, which frees 1.07 eV. Its luminescence isn't settled, since its level (+2/+1) turns on whether one of its orbitals moves with a band edge, which is in doubt, so these numbers are only for information. The atoms then move, by 2.2 amu^½ Å in mass-weighted distance, and give 0.15 eV to phonons, so the emission peaks at 0.92 eV. By the forces that set off that motion, the phonons' mean energy is 25 meV, and so the Huang–Rhys factor is 6.0. That makes the band 0.14 eV wide at half its height in the cold, and 0.21 eV at 300 K. The two states' parabolas cross 1.4 eV up, which is the classical barrier to capture without light. Any error in HSE06's gap passes into these energies. This capture is at the level (+2/+1), 0.29 eV above the valence-band top and 1.07 eV below the conduction-band bottom. That isn't among the levels above, since the state at a charge of +1 misses being stable by 0.10 eV where it comes nearest. In that state, with one unpaired electron and 49% of the atoms' spin on one Si, one Sn and one As, one As atom nearby moves 2.2 Å, into the empty site, and then has 3 As at 2.51 to 2.55 Å.", "These numbers aren't settled, and are only for information. With the Fermi level at the valence-band top, the formation energy came out at 1.77 eV at a charge of +2. Counted from the valence-band top, the runs put the level (+2/−2) at 0.19 eV.", "With the Fermi level less than 0.09 eV below the conduction-band bottom its energy is below zero, so it would form until it had pushed the Fermi level back.", "The energy at a charge of +2 and the levels beside it aren't settled, since they turn on whether one of its orbitals shifts with a band edge from r²SCAN to HSE06. At a charge of +2 it has in effect become As on Zn's site beside a vacancy of As. No barrier to that change was calculated, so a plain vacancy may persist, with other levels. Only the nearest neighbours are listed, so longer bonds may be left out.", "The remaining notes are on the crystal's structure and ground state.", "At its size, the gap in r²SCAN is typically 20 to 40% too narrow, by our tests, and can be under half the real one."]}, "run_times": {"this_property": ["Our DFT code, r²SCAN single point (8 atoms, 4×4×4 k-mesh): 9 s on 4 vCPUs (AMD EPYC).", "Our DFT code, HSE06 single point with band energies (8 atoms, 75 k-points, bands at 3 k-points): 60 s on 16 vCPUs (AMD EPYC).", "Our DFT code, r²SCAN single point with band energies (8 atoms, 5×5×5 k-mesh, bands at 4 k-points): 12 s on 4 vCPUs (AMD EPYC).", "Our DFT code, r²SCAN DFPT Γ-point phonons, permittivity and Born charges with their ground state (8 atoms, 128 k-points, further k-points of its own for the field's response): 63 s on 16 vCPUs (AMD EPYC).", "pydefect, finite-size charge corrections, 16 runs: 2 to 3 s each on 4 vCPUs (AMD EPYC), summing to 36 s.", "Its runs, timed or not, include those on the perfect crystal, and any on an element, but not those behind its hull of competing phases."]}}